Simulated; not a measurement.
{"formula": "CaNb2O6", "space_group": "C2/m", "property": "relaxed structure and formation energy", "method": {"name": "r²SCAN", "program": "dft", "known_error": "On oxides and halides in our tests, it missed measured formation enthalpies by 0.07 eV per atom and volumes by 1% on average. Its competing phases and elements may have used any of our builds. Put on one zero, their energies agreed within 0.13 meV per atom in nine of ten, but about one magnetic run in fifty ended in another state."}, "notes": ["A learned potential took the relaxation's first steps, and DFT finished it. No distortion of lower symmetry was looked for, except any that an order of spins or orbitals brings, so the crystal may be unstable against one.", "The hull is built from a list of measured and predicted phases of these elements, in the same method. Most of those were relaxed by a learned potential and then loosely by DFT, which in a few left the potential's cell as it was.", "In our tests the cohesive energies of 22 transition metals missed by 0.4 eV per atom on average, and a compound carries its elements' errors in proportion.", "A label such as O1 counts that element's sites, in the structure's order.", "The formation energy is relative to fcc Ca, bcc Nb and O₂ molecules.", "In a wide-gap oxide of Ti, V, Nb, Ta, Mo or W, the gap in r²SCAN is typically 0 to 15% below the measured edge of absorption, by our tests."], "values": {"formation_energy_eV_per_atom": -3.111, "energy_above_hull_meV_per_atom": 16, "cohesive_energy_eV_per_atom": 6.67, "band_gap_eV": 4.18, "gap_is_direct": true, "least_direct_gap_eV": 4.18, "density_g_per_cm3": 4.31, "volume_Å3_per_atom": 13.78, "magnetic_order": "none", "dimensions_of_bonding": 3, "is_polar": false, "nearest_neighbours_Å": {"Nb–O": 1.81, "Ca–O": 2.33}, "neighbours": {"Ca": "6 O (2 at 2.33 and 4 at 2.41 Å) [CaO₆ octahedron, angles 75 to 105°; 2 more O at 3.25 Å]", "Nb": "6 O at 1.81 to 2.29 Å [NbO₆ octahedron, uneven bonds, angles 74 to 104°]", "O1": "2 Nb at 1.84 and 2.29 Å and 1 Ca at 2.33 Å", "O2": "3 Nb (2 at 1.99 and 1 at 2.23 Å)", "O3": "1 Nb at 1.81 Å and 2 Ca at 2.41 Å"}, "shortest_distances_of_other_pairs_Å": {"Nb–Nb": 3.25, "Ca–Nb": 3.68, "Ca–Ca": 3.82}, "lowest_mixture_of_other_formulas": [{"formula": "CaNb4O11", "space_group": "P6_322", "share_of_atoms": 0.593, "formation_energy_eV_per_atom": -3.021, "structure_is_by_analogy": true}, {"formula": "Ca2Nb2O7", "space_group": "P2_1", "share_of_atoms": 0.407, "formation_energy_eV_per_atom": -3.2, "structure_is_from": "the Materials Project"}], "energy_above_that_mixture_meV_per_atom": -18}, "measured": ["Measured on CaNb2O6 (Pbcn): density 4.72 g/cm³.", "Measured on CaNb2O6 (Pbcn): formation enthalpy -2664 kJ/mol (powder, 298.15 K).", "Measured on CaNb2O6 (Pbcn): formation enthalpy -2664 kJ/mol, or -3.068 eV/atom (powder, 298.15 K).", "Measured on CaNb2O6 (Pbcn): volume 12.41 Å³/atom (diffraction)."], "structure": {"cell": {"a": 9.99, "b": 3.816, "c": 7.229, "beta": 115.86}, "sites": [["Ca", "2a", 0, 0, 0], ["Nb", "4i", 0.1799, 0, 0.6305], ["O", "4i", 0.0182, 0, 0.6888], ["O", "4i", 0.2994, 0, 0.432], ["O", "4i", 0.3377, 0, 0.8804]], "relaxed_in": "r²SCAN", "before_relaxation": {"source": "a calculated one from the Alexandria database", "space_group": "C2/m", "cell": {"a": 10.148, "b": 3.864, "c": 7.341, "beta": 115.9}, "sites": [["Ca", "2a", 0, 0, 0], ["Nb", "4i", 0.1807, 0, 0.6312], ["O", "4i", 0.02, 0, 0.6911], ["O", "4i", 0.2992, 0, 0.4322], ["O", "4i", 0.3391, 0, 0.881]]}}, "notes_on_the_results": {"notes": ["Through its 6 O, Ca shares edges with 2 Ca, and corners with 8 Nb. Through its 6 O, Nb shares edges with 3 Nb, and corners with 4 Ca and 2 Nb (Nb–O–Nb 147°).", "The crystal lies 16 meV per atom above another structure of this formula, a measured one (COD 9000191) in space group Pbcn. That structure has a formation energy of −3.127 eV per atom and 12.6 Å³ per atom, and is listed with 36 atoms in its primitive cell. On its own mesh of k-points, that structure's gap is 4.2 eV in r²SCAN.", "The relaxed crystal is itself among the listed phases, one from our own calculations.", "No moments survive from a start with parallel spins.", "The band gap is direct, at the zone-boundary point k = (1, 0, 0). The valence bands are as high at a point near k = (1, 0.07, 0), to within 0.01 eV. Here k is in the reciprocal axes of the conventional cell."]}, "run_times": {"relaxation_and_ground_state": ["The learned potential PET-MAD, first guess at the structure, which DFT may not use (9 atoms): 10 s on 4 vCPUs (AMD EPYC).", "r²SCAN single point, 2 runs (9 atoms): 12 s (72 k-points, spin-polarised) and 12 s (375 k-points) on 4 vCPUs (AMD EPYC).", "r²SCAN relaxation (9 atoms, 72 k-points, 7 steps): 11 s on 4 vCPUs (AMD EPYC).", "r²SCAN single point with band energies, 2 runs (9 atoms, 72 k-points): 7 s (bands at 25 k-points) and 12 s (bands at 144 k-points) on 4 vCPUs (AMD EPYC).", "Together these used 4.3 vCPU-minutes."]}}